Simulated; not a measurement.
{"formula": "CuPdSbS3", "space_group": "P2_12_12_1", "property": "point defect", "of": {"defect": "Sn on Sb's site"}, "method": {"name": "HSE06 supercell at one k-point, with the atoms held where r²SCAN left them after a search in PBEsol, and corrected for its size", "program": "VASP 6.6.1, with our DFT code for the band gap and the permittivities, and pydefect 0.10.1 for the correction"}, "notes": ["Charges from +1 to −1 were calculated, in a supercell of 96 atoms whose images lie 12.6 Å apart. There, at one mean-value k-point, away from Γ, VASP relaxed eight defect structures with PBEsol, and then, with r²SCAN, the best at each charge that the defect held. A relaxation stops, often at its first step in the second functional, once it is predicted to gain under 4 meV more in the first or 8 meV in the second, and that gain is counted. One that runs out of steps may have up to 50 meV left. The size correction (after Kumagai and Oba) uses a static permittivity of 20 to 29 by axis.", "This method has missed carriers that trap themselves on low-spin Co in its oxides, so it may miss one on Pd here, and a level near a band edge may in truth be deeper.", "Only the nearest neighbours are listed, so longer bonds may be left out.", "The remaining notes are on the crystal's structure and ground state.", "r²SCAN puts Cu's and Ag's filled d levels too high, so such a compound's gap is typically 0.6 to 1.1 eV too narrow, and can close."], "caution": "Some of these results are doubtful; see the notes after them.", "structure": {"cell": {"a": 5.013, "b": 7.557, "c": 12.714}, "sites": [["Cu", "4a", 0.0266, 0.1184, 0.4361], ["Pd", "4a", 0.0059, 0.6303, 0.7508], ["Sb", "4a", 0.0417, 0.1241, 0.1278], ["S", "4a", 0.2203, 0.1284, 0.9134], ["S", "4a", 0.2284, 0.6295, 0.9161], ["S", "4a", 0.2491, 0.379, 0.7054]], "relaxed_in": "r²SCAN", "starting_structure": "a calculated one from the Open Quantum Materials Database"}, "values": {"host_band_gap_eV": 1.34, "stable_charges": [0, -1], "further_charges_may_be_stable": true, "transition_levels": [{"charges": "0/-1", "above_valence_band_eV": 0.42, "below_conduction_band_eV": 0.92}]}, "ground_state": {"method": "r²SCAN", "program": "our DFT code", "energy_above_hull_meV_per_atom": 0, "magnetic_order": "none"}, "notes_on_the_results": {"notes": ["VASP then ran HSE06 on three of the defect's structures and on the perfect cell, with the atoms held. Those are the states that were stable in r²SCAN or might become so, and the hybrid hasn't tested any other charge. The valence-band top is the perfect cell's highest level, moved by r²SCAN's step from its k-point to the true top, and the gap of 1.3 eV is HSE06's by our DFT code. These values leave out spin–orbit coupling, which narrows the ground state's gap by 0.03 eV.", "A charge of +1 isn't counted, since its last carriers may belong to the host, and stay near the defect only in so small a cell. But it may be a real state of the defect.", "As the Fermi level rises through the gap, the defect's charge seems to go from +1 to 0, then −1. (+1/0) isn't settled, and came out 0.06 eV above the valence-band top and 1.28 eV below the conduction-band bottom. (0/−1) lies 0.42 eV above the valence-band top and 0.92 eV below the conduction-band bottom.", "Counting from the valence-band top, the study from r²SCAN's energies, in the same gap, has (0/−1) at 0.62 eV. Not all of that study's levels are settled.", "At a charge of −1, it has 4 S at 2.63 to 2.90 Å, where Sb had 4 S at 2.52 to 2.87 Å. At a charge of 0, with one unpaired electron and 30% of the atoms' spin on one Sn and one S, it has 4 S at 2.59 to 2.88 Å, where Sb had 4 S at 2.52 to 2.87 Å. At a charge of +1, it has 4 S at 2.55 to 2.85 Å, where Sb had 4 S at 2.52 to 2.87 Å."], "on_the_method": {"known_error": "Twenty donors' levels were 0.13 eV from measured ones on average, but the eight deeper than 0.1 eV were 0.3 off and the worst 1.2."}}, "run_times": {"this_property": ["Our DFT code, r²SCAN single point (24 atoms, 24 k-points): 25 s on 4 vCPUs (Intel Xeon 6975P-C).", "Our DFT code, HSE06 single point with band energies (24 atoms, 54 k-points, bands at 3 k-points): 5.2 min on 32 vCPUs (Intel Xeon).", "Our DFT code, r²SCAN single point with band energies (24 atoms, 48 k-points, bands at 4 k-points): 47 s on 4 vCPUs (Intel Xeon).", "Our DFT code, r²SCAN DFPT Γ-point phonons, permittivity and Born charges with their ground state (24 atoms, 96 k-points, further k-points of its own for the field's response): 9.1 min on 16 vCPUs (Intel Xeon).", "pydefect, finite-size charge corrections, 16 runs: 2 to 4 s each on 4 vCPUs, summing to 42 s.", "Its runs, timed or not, include those on the perfect crystal, and the semilocal search for the defect's structures."]}}